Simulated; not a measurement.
{"formula": "Ti2IrN", "space_group": "R-3m", "property": "plasma frequency and Fermi velocity", "method": {"name": "r²SCAN", "program": "The DFT code and BoltzTraP2 26.3.1", "known_error": "In our tests on 28 metals, its plasma frequencies missed the measured ones by 13% in the median and were mostly too high, most of all in the magnets Fe and FeSn, at 1.7 and 2.6 times the measured."}, "notes": ["BoltzTraP2 interpolated the bands from 512 irreducible k-points. The sums over the Fermi surface are at 300 K, without spin–orbit coupling. The plasma frequency is Drude's, unscreened. All electrons are taken to have one mean free path λ, which isn't calculated. Correlations that make electrons heavier are left out."], "structure": {"cell": {"a": 2.923, "c": 19.997}, "sites": [["Ti", "6c", 0, 0, 0.2265], ["Ir", "3a", 0, 0, 0], ["N", "3b", 0, 0, 0.5]], "relaxed_in": "r²SCAN", "starting_structure": "a calculated one from the Alexandria database"}, "values": {"plasma_frequency_eV": 5.35, "rms_fermi_velocity_1e5_m_per_s": 4.39, "resistivity_times_mean_free_path_1e-16_ohm_m2": 8.14, "lowest_plasma_frequency_eV": 3.16, "highest_plasma_frequency_eV": 6.16, "resistivity_times_mean_free_path_along_best_axis_1e-16_ohm_m2": 6.31, "resistivity_times_mean_free_path_along_worst_axis_1e-16_ohm_m2": 19.3}, "ground_state": {"method": "r²SCAN", "program": "dft", "energy_above_hull_meV_per_atom": 111, "magnetic_order": "none"}, "notes_on_the_results": {"notes": ["The plasma frequency is 6.16 eV in the ab plane and 3.16 along c, with a root mean square of 5.35. On their own k-mesh, these sums have 0.70 states per eV and atom at the Fermi level.", "The resistivity times λ is 6.31 × 10⁻¹⁶ Ω m² in the ab plane and 19.3 along c, with a harmonic mean of 8.14."]}, "run_times": {"this_property": ["r²SCAN single point with band energies, 3 runs (4 atoms, 968 k-points): from 12 s (bands at 169 k-points) to 20 s (bands at 512 k-points) on 4 vCPUs (Intel Xeon), summing to 49 s.", "BoltzTraP2, band interpolation and Boltzmann transport, 2 runs (4 atoms): 7 s (3 bands, 169 irreducible k-points) and 10 s (5 bands, 512 irreducible k-points) on 4 vCPUs (AMD EPYC).", "Together these used 4.4 vCPU-minutes."]}}